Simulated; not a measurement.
{"formula": "TaNi4Au", "space_group": "F-43m", "property": "electric field gradients and quadrupole couplings", "method": {"name": "r²SCAN", "program": "our DFT code", "known_error": "In our tests on 74 crystals, 83 quadrupole couplings of various elements lay typically 10% from the measured ones, and within 25% four times in five, though small ones can be far off."}, "notes": ["The gradients are for atoms at rest. Vzz is the tensor's principal value of largest size. A coupling is the size of eQVzz/h, for the isotope's tabulated quadrupole moment Q (Stone, IAEA, INDC(NDS)-0833, 2021).", "Spin–orbit coupling is left out, which can move the gradients at and beside Ta and Au. In our tests it moved some heavy elements' by next to nothing, and Bi's in Bi₂Se₃ by over half.", "The gradient at Ni is less sure than the known error says. In our repeats of gradients over 0.3 × 10²¹ V/m² that passed our other checks, our DFT code's and VASP's sizes differed by over a quarter at 17 of 48 sites of Ni and 12 of 44 of Ir, against 4% of all others."], "structure": {"cell": {"a": 6.669}, "sites": [["Ta", "4a", 0, 0, 0], ["Ni", "16e", 0.6251, 0.6251, 0.6251], ["Au", "4c", 0.25, 0.25, 0.25]], "relaxed_in": "r²SCAN", "starting_structure": "a calculated one from the Alexandria database"}, "values": {"sites": {"Ta": {"Vzz_1e21_V_per_m2": 0.0}, "Ni": {"Vzz_1e21_V_per_m2": -3.53, "asymmetry": 0.0, "Vzz_axis": "along ⟨111⟩", "isotope": "61Ni", "quadrupole_coupling_size_MHz": 13.8, "highest_NQR_line_MHz": 6.92}, "Au": {"Vzz_1e21_V_per_m2": 0.0}}}, "ground_state": {"method": "r²SCAN", "program": "our DFT code", "energy_above_hull_meV_per_atom": 0, "magnetic_order": "none"}, "notes_on_the_results": {"notes": ["Among the atoms of Ni, Vzz lies along 4 different directions.", "By Löwdin's projections, Ni's d orbitals hold 8.86 electrons, and dxy + dx²−y² − (dxz + dyz)/2 − dz² is +0.03, with z along the axis of Vzz. These counts move charge from anions to cations, so they compare only between sites with like neighbours, and to about 0.03 electron. A positive imbalance makes Vzz more positive, but uneven p orbitals, which aren't counted, often outweigh it."]}, "run_times": {"this_property": ["Our DFT code, r²SCAN single point with electric field gradients, 2 runs (6 atoms): 19 s (14×14×14 k-mesh) and 27 s (17×17×17 k-mesh) on 4 vCPUs (AMD EPYC).", "Our DFT code, r²SCAN single point (6 atoms, 11×11×11 k-mesh): 15 s on 4 vCPUs (AMD EPYC).", "Together these used 4.1 vCPU-minutes."]}}